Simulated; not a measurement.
{"formula": "Rb3NpSb2Te6", "space_group": "C2/m", "property": "electric field gradients and quadrupole couplings", "method": {"name": "r²SCAN+rVV10", "program": "dft", "known_error": "In our tests on 74 crystals, none a known magnet or with a U, 83 quadrupole couplings lay typically 10% from the measured ones, but small ones can be far off, and in four salts with nearly degenerate d orbitals Fe's Mössbauer splittings were mostly 1.6 to 3 times too large."}, "notes": ["The gradients are for atoms at rest. Vzz is the tensor's principal value of largest size. A coupling is the size of eQVzz/h, for the isotope's tabulated quadrupole moment Q (Stone, IAEA, INDC(NDS)-0833, 2021). A site's number counts its element's sites in the structure's order.", "Spin–orbit coupling is left out, which can move the gradients at and beside Np, Sb and Te. In our tests it moved some heavy elements' by next to nothing, and Bi's in Bi₂Se₃ by over half.", "The gradients are those of the magnetic state, whose order, uneven filling of the orbitals or slight distortion can give a site a gradient or an asymmetry that the structure's symmetry forbids. Where it makes a site's atoms differ, the largest is given. An NQR line leaves out the hyperfine field of that order, which would split it.", "The remaining notes are on the crystal's structure and ground state.", "A partly filled 5f shell has several states in r²SCAN, and a calculation can end in one that is up to 0.1 eV per atom above the lowest, with another gap and another ranking of the magnetic orders.", "The ground state's moments on neptunium are the spins alone, without the orbital moments that spin–orbit coupling brings. The real moments on neptunium, and their order, may be quite different, or they may vanish.", "With moments on an open 5f shell, the gap in r²SCAN+rVV10 was typically one to two thirds of HSE06's in our tests, both without spin–orbit coupling, which may narrow them.", "With spin–orbit coupling a gap in r²SCAN+rVV10 is usually too narrow, so it needn't be nearer the real one than the gap without.", "r²SCAN+rVV10 can choose the wrong magnetic order, or give one to a crystal that really has none."], "caution": "The crystal's structure or ground state is in some doubt; see the notes after the results.", "structure": {"cell": {"a": 7.848, "b": 13.593, "c": 8.854, "beta": 107.21}, "sites": [["Rb", "2a", 0, 0, 0], ["Rb", "4g", 0, 0.3356, 0], ["Np", "2d", 0, 0.5, 0.5], ["Sb", "4h", 0, 0.167, 0.5], ["Te", "4i", 0.2266, 0, 0.7013], ["Te", "8j", 0.2378, 0.3298, 0.7023]], "relaxed_in": "r²SCAN+rVV10", "starting_structure": "a calculated one from the Alexandria database"}, "values": {"sites": {"Rb1": {"Vzz_1e21_V_per_m2": -3.87, "asymmetry": 0.08, "isotope": "87Rb", "quadrupole_coupling_size_MHz": 12.5, "highest_NQR_line_MHz": 6.25}, "Rb2": {"Vzz_1e21_V_per_m2": -3.63, "asymmetry": 0.11, "isotope": "87Rb", "quadrupole_coupling_size_MHz": 11.7, "highest_NQR_line_MHz": 5.87}, "Np": {"Vzz_1e21_V_per_m2": null}, "Sb": {"Vzz_1e21_V_per_m2": -2.3, "asymmetry": 0.01, "Vzz_axis": "at 56° to its shortest bond (to Te)", "isotope": "121Sb", "quadrupole_coupling_size_MHz": 30.1, "highest_NQR_line_MHz": 9.04}, "Te1": {"Vzz_1e21_V_per_m2": -25.7, "asymmetry": 0.16}, "Te2": {"Vzz_1e21_V_per_m2": -25.8, "asymmetry": 0.14}}}, "ground_state": {"method": "r²SCAN+rVV10", "program": "dft", "energy_above_hull_meV_per_atom": 6, "magnetic_order": "antiferromagnetic"}, "notes_on_the_results": {"notes": ["In 10²¹ V/m², Vzz comes out as +4.75 (asymmetry 0.12) at Np. That isn't given as a value, since the f shell may be partly filled, and this calculation can't be relied on for which of its orbitals are filled.", "By Löwdin's projections, Sb's p orbital along the axis of Vzz holds 0.88 electrons, and the two across it 0.85 each on average. These counts move charge from anions to cations, so they compare only between sites with like neighbours, and to about 0.03 electron. In our tests an imbalance of under 0.2 electron followed the gradient poorly.", "The remaining notes are on the crystal's structure and ground state.", "The spins lie 7.8 Å or more apart and hardly couple, so they would be paramagnetic at all but the lowest temperatures.", "The ground state's band edges weren't searched for again with spin–orbit coupling, so its gap with that may be too wide."]}, "run_times": {"this_property": ["r²SCAN+rVV10 single point with electric field gradients (24 atoms, 48 k-points, spin-polarised): 2.1 min on 16 vCPUs (Intel Xeon).", "r²SCAN+rVV10 single point (24 atoms, 48 k-points, spin-polarised): 4.1 min on 16 vCPUs (Intel Xeon).", "Together these used 1.7 vCPU-hours."]}}